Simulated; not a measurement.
{"series": "On NiCl₂(10-14), one Ni atom takes one I after another", "what_changes": "their number", "about": "These values are gathered from the members' own records, and the series may have further members that aren't given here. A pair of members is compared in the methods that have both. The methods disagree on it if two put it in opposite orders, each by more than any stated margin, and it's otherwise too close to tell if one is within that margin. Signs are counted likewise. A percentage is null where the mean size is within the margin. Agreement between methods doesn't show that they're right.", "quantities": [{"quantity": "the energy to take up the last ligand from its acid, in eV", "methods_and_checks": ["A model of a step in thermal atomic layer etching. Materials and reagents are varied systematically, so this pair needn't be a known or workable etch. Each value is the energy of its equation's right side less the left, so a large positive one is a very unfavourable step. What isn't in square brackets is a gas. Each gas is the one written molecule, though some would condense or form dimers, as those of Al and Ga do strongly. Plane-wave PAW DFT, with no zero-point terms. Learned potentials proposed the structures, r²SCAN+rVV10 converged them, and any other method is a single point on those. RPBE has no dispersion term, so can put a state that dispersion binds, as it does a large adsorbed molecule, far too high. This sort missed our check against the temperatures at which chlorosilanes and TiCl₄ begin to etch fluoride powders, which tests only an order. Over 17 cases, the energy of an atom's whole removal from one flat face in r²SCAN+rVV10 put 28 of 38 like pairs (74%) in the measured order, where the mark was 75% and chance gives 50%. Those cases rest on seven slabs, and no other ligand or sort of surface was tested. With two or more ligands on the atom, one search alone can miss a far lower form. "], "members": [{"member": "1", "note": "[surface] + HI → [Ni with 1 I] + HCl.", "r²SCAN+rVV10": -0.16, "HSE06-D3(BJ)": -0.27, "rev-vdW-DF2": -0.26, "RPBE": -0.11, "ωB97M-V": -0.13}, {"member": "2", "note": "[Ni with 1 I] + HI → [Ni with 2 I] + HCl.", "r²SCAN+rVV10": -0.11, "HSE06-D3(BJ)": -0.25, "rev-vdW-DF2": -0.24, "RPBE": -0.06, "ωB97M-V": -0.07}], "agreement": {"margin": 0.03, "all methods but RPBE": {"on_each_member's_sign": {"agree": 2, "disagree": 0}, "on_each_pair's_order": {"agree": 0, "disagree": 0, "too_close_to_tell": 1}}, "all methods": {"on_each_member's_sign": {"agree": 2, "disagree": 0}, "on_each_pair's_order": {"agree": 0, "disagree": 0, "too_close_to_tell": 1}}, "HSE06-D3(BJ) against r²SCAN+rVV10": {"on_each_member's_sign": {"agree": 2, "disagree": 0}, "on_each_pair's_order": {"agree": 0, "disagree": 0, "too_close_to_tell": 1}, "mean_difference": -0.125, "mean_absolute_difference_as_percent_of_the_mean_size": 92.6, "mean_absolute_difference_in_changes_between_members_as_percent_of_their_mean_size": 60.0}, "rev-vdW-DF2 against r²SCAN+rVV10": {"on_each_member's_sign": {"agree": 2, "disagree": 0}, "on_each_pair's_order": {"agree": 0, "disagree": 0, "too_close_to_tell": 1}, "mean_difference": -0.115, "mean_absolute_difference_as_percent_of_the_mean_size": 85.2, "mean_absolute_difference_in_changes_between_members_as_percent_of_their_mean_size": 60.0}, "ωB97M-V against r²SCAN+rVV10": {"on_each_member's_sign": {"agree": 2, "disagree": 0}, "on_each_pair's_order": {"agree": 1, "disagree": 0}, "mean_difference": 0.035, "mean_absolute_difference_as_percent_of_the_mean_size": 25.9, "mean_absolute_difference_in_changes_between_members_as_percent_of_their_mean_size": 20.0}, "RPBE against r²SCAN+rVV10": {"on_each_member's_sign": {"agree": 2, "disagree": 0}, "on_each_pair's_order": {"agree": 1, "disagree": 0}, "mean_difference": 0.05, "mean_absolute_difference_as_percent_of_the_mean_size": 37.0, "mean_absolute_difference_in_changes_between_members_as_percent_of_their_mean_size": 0.0}}}, {"quantity": "the energy for the atom to leave with its ligands, in eV", "methods_and_checks": ["A model of a step in thermal atomic layer etching. Materials and reagents are varied systematically, so this pair needn't be a known or workable etch. Each value is the energy of its equation's right side less the left, so a large positive one is a very unfavourable step. What isn't in square brackets is a gas. Each gas is the one written molecule, though some would condense or form dimers, as those of Al and Ga do strongly. Plane-wave PAW DFT, with no zero-point terms. Learned potentials proposed the structures, r²SCAN+rVV10 converged them, and any other method is a single point on those. RPBE has no dispersion term, so can put a state that dispersion binds, as it does a large adsorbed molecule, far too high. This sort missed our check against the temperatures at which chlorosilanes and TiCl₄ begin to etch fluoride powders, which tests only an order. Over 17 cases, the energy of an atom's whole removal from one flat face in r²SCAN+rVV10 put 28 of 38 like pairs (74%) in the measured order, where the mark was 75% and chance gives 50%. Those cases rest on seven slabs, and no other ligand or sort of surface was tested. With two or more ligands on the atom, one search alone can miss a far lower form. "], "members": [{"member": "1", "note": "[Ni with 1 I] → [vacancy] + NiClI.", "r²SCAN+rVV10": 3.34, "HSE06-D3(BJ)": 3.34, "rev-vdW-DF2": 2.74, "RPBE": 1.22, "ωB97M-V": 3.41}, {"member": "2", "note": "[Ni with 2 I] → [vacancy] + NiI₂.", "r²SCAN+rVV10": 3.19, "HSE06-D3(BJ)": 3.33, "rev-vdW-DF2": 2.71, "RPBE": 0.99, "ωB97M-V": 3.29}], "agreement": {"margin": 0.03, "all methods but RPBE": {"on_each_member's_sign": {"agree": 2, "disagree": 0}, "on_each_pair's_order": {"agree": 0, "disagree": 0, "too_close_to_tell": 1}}, "all methods": {"on_each_member's_sign": {"agree": 2, "disagree": 0}, "on_each_pair's_order": {"agree": 0, "disagree": 0, "too_close_to_tell": 1}}, "HSE06-D3(BJ) against r²SCAN+rVV10": {"on_each_member's_sign": {"agree": 2, "disagree": 0}, "on_each_pair's_order": {"agree": 0, "disagree": 0, "too_close_to_tell": 1}, "mean_difference": 0.07, "mean_absolute_difference_as_percent_of_the_mean_size": 2.1, "mean_absolute_difference_in_changes_between_members_as_percent_of_their_mean_size": 93.3}, "rev-vdW-DF2 against r²SCAN+rVV10": {"on_each_member's_sign": {"agree": 2, "disagree": 0}, "on_each_pair's_order": {"agree": 0, "disagree": 0, "too_close_to_tell": 1}, "mean_difference": -0.54, "mean_absolute_difference_as_percent_of_the_mean_size": 16.5, "mean_absolute_difference_in_changes_between_members_as_percent_of_their_mean_size": 80.0}, "ωB97M-V against r²SCAN+rVV10": {"on_each_member's_sign": {"agree": 2, "disagree": 0}, "on_each_pair's_order": {"agree": 1, "disagree": 0}, "mean_difference": 0.085, "mean_absolute_difference_as_percent_of_the_mean_size": 2.6, "mean_absolute_difference_in_changes_between_members_as_percent_of_their_mean_size": 20.0}, "RPBE against r²SCAN+rVV10": {"on_each_member's_sign": {"agree": 2, "disagree": 0}, "on_each_pair's_order": {"agree": 1, "disagree": 0}, "mean_difference": -2.16, "mean_absolute_difference_as_percent_of_the_mean_size": 66.2, "mean_absolute_difference_in_changes_between_members_as_percent_of_their_mean_size": 53.3}}}, {"quantity": "the energy of the whole removal from this site, in eV", "methods_and_checks": ["A model of a step in thermal atomic layer etching. Materials and reagents are varied systematically, so this pair needn't be a known or workable etch. Each value is the energy of its equation's right side less the left, so a large positive one is a very unfavourable step. What isn't in square brackets is a gas. Each gas is the one written molecule, though some would condense or form dimers, as those of Al and Ga do strongly. Plane-wave PAW DFT, with no zero-point terms. Learned potentials proposed the structures, r²SCAN+rVV10 converged them, and any other method is a single point on those. RPBE has no dispersion term, so can put a state that dispersion binds, as it does a large adsorbed molecule, far too high. This sort missed our check against the temperatures at which chlorosilanes and TiCl₄ begin to etch fluoride powders, which tests only an order. Over 17 cases, the energy of an atom's whole removal from one flat face in r²SCAN+rVV10 put 28 of 38 like pairs (74%) in the measured order, where the mark was 75% and chance gives 50%. Those cases rest on seven slabs, and no other ligand or sort of surface was tested. With two or more ligands on the atom, one search alone can miss a far lower form. "], "members": [{"member": "1", "note": "[surface] + HI → [vacancy] + NiClI + HCl.", "r²SCAN+rVV10": 3.18, "HSE06-D3(BJ)": 3.07, "rev-vdW-DF2": 2.48, "RPBE": 1.11, "ωB97M-V": 3.29}, {"member": "2", "note": "[surface] + 2 HI → [vacancy] + NiI₂ + 2 HCl.", "r²SCAN+rVV10": 2.92, "HSE06-D3(BJ)": 2.82, "rev-vdW-DF2": 2.2, "RPBE": 0.83, "ωB97M-V": 3.1}], "agreement": {"margin": 0.03, "all methods but RPBE": {"on_each_member's_sign": {"agree": 2, "disagree": 0}, "on_each_pair's_order": {"agree": 1, "disagree": 0}}, "all methods": {"on_each_member's_sign": {"agree": 2, "disagree": 0}, "on_each_pair's_order": {"agree": 1, "disagree": 0}}, "HSE06-D3(BJ) against r²SCAN+rVV10": {"on_each_member's_sign": {"agree": 2, "disagree": 0}, "on_each_pair's_order": {"agree": 1, "disagree": 0}, "mean_difference": -0.105, "mean_absolute_difference_as_percent_of_the_mean_size": 3.4, "mean_absolute_difference_in_changes_between_members_as_percent_of_their_mean_size": 3.8}, "rev-vdW-DF2 against r²SCAN+rVV10": {"on_each_member's_sign": {"agree": 2, "disagree": 0}, "on_each_pair's_order": {"agree": 1, "disagree": 0}, "mean_difference": -0.71, "mean_absolute_difference_as_percent_of_the_mean_size": 23.3, "mean_absolute_difference_in_changes_between_members_as_percent_of_their_mean_size": 7.7}, "ωB97M-V against r²SCAN+rVV10": {"on_each_member's_sign": {"agree": 2, "disagree": 0}, "on_each_pair's_order": {"agree": 1, "disagree": 0}, "mean_difference": 0.145, "mean_absolute_difference_as_percent_of_the_mean_size": 4.8, "mean_absolute_difference_in_changes_between_members_as_percent_of_their_mean_size": 26.9}, "RPBE against r²SCAN+rVV10": {"on_each_member's_sign": {"agree": 2, "disagree": 0}, "on_each_pair's_order": {"agree": 1, "disagree": 0}, "mean_difference": -2.08, "mean_absolute_difference_as_percent_of_the_mean_size": 68.2, "mean_absolute_difference_in_changes_between_members_as_percent_of_their_mean_size": 7.7}}}, {"quantity": "the energy of the whole removal from the bulk crystal, in eV", "methods_and_checks": ["A model of a step in thermal atomic layer etching. Materials and reagents are varied systematically, so this pair needn't be a known or workable etch. Each value is the energy of its equation's right side less the left, so a large positive one is a very unfavourable step. What isn't in square brackets is a gas. Each gas is the one written molecule, though some would condense or form dimers, as those of Al and Ga do strongly. Plane-wave PAW DFT, with no zero-point terms. Learned potentials proposed the structures, r²SCAN+rVV10 converged them, and any other method is a single point on those. RPBE has no dispersion term, so can put a state that dispersion binds, as it does a large adsorbed molecule, far too high. This sort missed our check against the temperatures at which chlorosilanes and TiCl₄ begin to etch fluoride powders, which tests only an order. Over 17 cases, the energy of an atom's whole removal from one flat face in r²SCAN+rVV10 put 28 of 38 like pairs (74%) in the measured order, where the mark was 75% and chance gives 50%. Those cases rest on seven slabs, and no other ligand or sort of surface was tested. With two or more ligands on the atom, one search alone can miss a far lower form. "], "members": [{"member": "1", "note": "[Ni's share of the crystal] + HI → NiClI + HCl.", "r²SCAN+rVV10": 2.37, "HSE06-D3(BJ)": 2.33, "rev-vdW-DF2": 1.76, "RPBE": 0.61, "ωB97M-V": 2.44}, {"member": "2", "note": "[Ni's share of the crystal] + 2 HI → NiI₂ + 2 HCl.", "r²SCAN+rVV10": 2.11, "HSE06-D3(BJ)": 2.08, "rev-vdW-DF2": 1.49, "RPBE": 0.32, "ωB97M-V": 2.25}], "agreement": {"margin": 0.03, "all methods but RPBE": {"on_each_member's_sign": {"agree": 2, "disagree": 0}, "on_each_pair's_order": {"agree": 1, "disagree": 0}}, "all methods": {"on_each_member's_sign": {"agree": 2, "disagree": 0}, "on_each_pair's_order": {"agree": 1, "disagree": 0}}, "HSE06-D3(BJ) against r²SCAN+rVV10": {"on_each_member's_sign": {"agree": 2, "disagree": 0}, "on_each_pair's_order": {"agree": 1, "disagree": 0}, "mean_difference": -0.035, "mean_absolute_difference_as_percent_of_the_mean_size": 1.6, "mean_absolute_difference_in_changes_between_members_as_percent_of_their_mean_size": 3.8}, "rev-vdW-DF2 against r²SCAN+rVV10": {"on_each_member's_sign": {"agree": 2, "disagree": 0}, "on_each_pair's_order": {"agree": 1, "disagree": 0}, "mean_difference": -0.615, "mean_absolute_difference_as_percent_of_the_mean_size": 27.5, "mean_absolute_difference_in_changes_between_members_as_percent_of_their_mean_size": 3.8}, "ωB97M-V against r²SCAN+rVV10": {"on_each_member's_sign": {"agree": 2, "disagree": 0}, "on_each_pair's_order": {"agree": 1, "disagree": 0}, "mean_difference": 0.105, "mean_absolute_difference_as_percent_of_the_mean_size": 4.7, "mean_absolute_difference_in_changes_between_members_as_percent_of_their_mean_size": 26.9}, "RPBE against r²SCAN+rVV10": {"on_each_member's_sign": {"agree": 2, "disagree": 0}, "on_each_pair's_order": {"agree": 1, "disagree": 0}, "mean_difference": -1.77, "mean_absolute_difference_as_percent_of_the_mean_size": 79.2, "mean_absolute_difference_in_changes_between_members_as_percent_of_their_mean_size": 11.5}}}]}